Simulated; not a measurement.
{"fragment": "TiCpCl3", "formula": "TiC5H5Cl3", "abbreviations": {"Cp": "cyclopentadienyl, C5H5"}, "face": "C54-TiSi₂(131)", "about": "Part of a network of reactions for the thermal atomic layer deposition of TiSi2 on itself. The slab was cut from the crystal at rev-vdW-DF2's lattice (a = 4.805, b = 8.267, c = 8.541 Å), and is 7.5 Å thick, with its lowest 50% of atoms held and Si and Ti outermost. In rev-vdW-DF2 its surface energy is 10% above that of the lowest face that was tried, (111), at chemical potentials midway between those of the film's equilibria with its two neighbouring solids. In rev-vdW-DF2's tests of this slab with Cl, CO and an adatom, a finer k-mesh than the energies' moved an energy of adsorption by up to 0.01 eV (0.8%), a wider cell (where the site was the same) by 0.008 eV (0.5%), and more held layers by 0.01 eV (0.7%), where the percentages are of those energies' mean size. By rev-vdW-DF2's static energies this ending would take up more Si even at the film's Si-poor limit, so a lone fragment here binds to a face that would probably be partly covered. The film is taken to be this form of the crystal, though it may grow in another, or be amorphous.", "method": "Plane-wave PAW DFT. rev-vdW-DF2 made the structures and vibrations, from starts that learned potentials proposed, and r²SCAN+rVV10, optB88-vdW and RPBE are single points on those structures. optB88-vdW is close kin to rev-vdW-DF2, so their agreement shows little, and RPBE has no dispersion, so it binds large fragments too weakly. A star marks what is adsorbed. Each fragment is alone in its cell on a clean face, where a film that grows is crowded and rough. Energies are electronic, with no zero-point energy unless they say so. The slab is Ti24Si48, with its lowest 36 atoms held, in a cell of 1.11 nm² by 25 Å, with a dipole correction. Its k-mesh is 2×2 shifted for structures and 3×3 shifted for energies, which are extrapolated from a Gaussian smearing of 0.2 eV. Each energy had a search for lower electronic states. rev-vdW-DF2's also tested for a magnet, and the other methods have spin only where it found one. Free molecules and solids were relaxed in rev-vdW-DF2 too, in cells and meshes of their own, and each method has one cutoff for them and the slab. Atoms count as bonded within 1.22 times the sum of their covalent radii plus 0.1 Å, and hollows of different stacking aren't told apart. Wavenumbers are with the slab held still, so by the reduced mass the stretch of a bond to one of its atoms is too low, by up to about half where that atom is much the lighter.", "search": "The learned potential PET-MAD relaxed 112 starts, which were made by bringing the free molecule down onto the face, and as that could put its centre on the slab, 72 more that were docked. It then tried 96 changes to the lowest. Another learned potential relaxed 144 more starts. DFT relaxed 4 of the proposed structures.", "known_errors": ["Against 9 binding energies of H, O and small molecules on Ru, Rh and Ir, derived from measurements, the mean absolute error was 0.33 eV (29% of the mean size) in rev-vdW-DF2, 0.49 (43%) in r²SCAN+rVV10, 0.33 (29%) in optB88-vdW and 0.29 (25%) in RPBE. In rev-vdW-DF2, all of them were too strong. RPBE's error is mostly that of NH₃ and two alkanes, which it binds too weakly or not at all. In rev-vdW-DF2, 7 differences between them of over 0.2 eV (0.61 on average) were 25% off, and 100% had the right sign. So rev-vdW-DF2 missed our pass mark (0.2 eV and 25%, with differences under 50% off and 85% right in sign). Trends between faces are barely tested. No measured case had a halogen, a precursor or a large ligand, or was on Mo or a compound.", "In all 26 whole reactions that were checked against tabulated enthalpies (of metal halides, carbonyls and RuO₄), all four methods put the way from the gaseous precursor to the film too far uphill, by a mean 1.6 to 1.9 eV a molecule (47% to 57% of the mean size). Their spread doesn't show this error, and how it's shared among the steps is unknown.", "A random 75 early fragments were searched again, about three times as hard and from another seed. In rev-vdW-DF2 that found a state over 0.1 eV lower (3% of a mean formation energy) in 6 of them, by at most 0.8 eV. The larger ones among them had had about 50 to 65 starts on PET-MAD, where later ones have 112."], "first_starts_that_became_something_else_on_PET-MAD": {"TiCpCl2* + Cl*": 14, "TiCpCl* + 2 Cl*": 3}, "adsorption_energy_eV": {"reaction": "TiCpCl3(g) → TiCpCl3*", "rev-vdW-DF2": -2.83, "r²SCAN+rVV10": -2.91, "optB88-vdW": -2.86, "RPBE": -0.94, "range": "1.97 eV, 83% of their mean size (0.08 eV without RPBE)", "signs": "agree"}, "formation_energy_eV": {"reaction": "Ti(solid) + 5 CH4(g) + 3 HCl(g) → TiCpCl3* + 9 H2(g)", "rev-vdW-DF2": -1.68, "r²SCAN+rVV10": -1.34, "optB88-vdW": -1.96, "RPBE": 1.16, "range": "3.12 eV, 203% of their mean size (0.62 eV without RPBE)", "signs": "differ, but only by RPBE's"}, "desorption": {"about": "Whole, by detailed balance with an ideal gas, assuming that every collision sticks with no barrier, on 15 sites a nm². It may react sooner. The adsorbate's atoms vibrate harmonically on a rigid slab, with imaginary modes and those under 50 cm⁻¹ raised to that, which understates the entropy of what is loosely bound.", "°C": [200, 300, 400], "rev-vdW-DF2_zero_point_change_on_adsorbing_eV": 0.01, "free_energy_of_adsorption_at_10_Pa_eV": {"rev-vdW-DF2": [-1.41, -1.12, -0.84], "r²SCAN+rVV10": [-1.49, -1.21, -0.93], "optB88-vdW": [-1.44, -1.16, -0.87], "RPBE": [0.48, 0.77, 1.05]}, "log10_rate_constant_per_s": {"rev-vdW-DF2": [-11.2, -6.2, -2.6], "r²SCAN+rVV10": [-12.1, -6.9, -3.3], "optB88-vdW": [-11.6, -6.5, -2.9], "RPBE": [8.9, 10.4, 11.5], "range": [21.0, 17.3, 14.8], "range_without_RPBE": [0.9, 0.7, 0.7]}}, "in_rev-vdW-DF2": {"bonded": "Ti to 2 Si and 2 Ti; Cl to 1 Ti (×3)", "bonds_to_the_slab_Å": {"Ti1–Si(s)": [2.52, 3.01], "Ti1–Ti(s)": [3.27, 3.39], "Cl12–Ti(s)": [2.37], "Cl13–Ti(s)": [2.45], "Cl14–Ti(s)": [2.39]}, "own_bonds_Å": {"Ti1–C2": 2.37, "Ti1–C4": 2.43, "C2–C4": 1.42, "Ti1–C6": 2.45, "C4–C6": 1.41, "Ti1–C8": 2.39, "C6–C8": 1.42, "Ti1–C10": 2.35, "C2–C10": 1.41, "C8–C10": 1.42, "Ti1–Cl12": 2.52, "Ti1–Cl13": 2.57, "Ti1–Cl14": 2.63}, "bader_charge_e": -0.77, "bader_charges_e": {"Ti1": 1.52, "C2": -0.14, "C4": -0.11, "C6": -0.13, "C8": -0.13, "C10": -0.13, "Cl12": -0.65, "Cl13": -0.65, "Cl14": -0.66}, "work_function_eV": {"clean": 4.38, "with_it": 4.27}, "d_band_centre_of_the_bonded_atoms_when_clean_eV": 1.04, "largest_move_of_a_slab_atom_Å": 0.36, "wavenumbers_cm-1": "42 49 52 65 85 112 140 165 171 185 196 218 235 252 265 287 311 342 585 591 797 810 820 828 828 893 902 1000 1014 1052 1055 1128 1249 1364 1367 1423 1434 3123 3136 3149 3158 3164", "poses_and_their_eV_above_it_on_the_structures_mesh": [["Ti to 2 Si and 2 Ti; Cl to 1 Ti (×3)", 0.0], ["Ti to 1 Si and 1 Ti; Cl to 2 Ti (×2); Cl to 1 Ti", 0.24]], "structure_Å": "Ti1 0.00 0.00 2.09; C2 0.79 -0.53 4.25; H3 1.44 0.19 4.74; C4 1.21 -1.62 3.44; H5 2.23 -1.89 3.21; C6 0.05 -2.28 2.96; H7 0.05 -3.18 2.34; C8 -1.08 -1.61 3.48; H9 -2.12 -1.87 3.28; C10 -0.63 -0.53 4.29; H11 -1.26 0.18 4.81; Cl12 -2.40 0.76 2.20; Cl13 2.53 0.32 1.78; Cl14 0.40 2.59 2.39; Si(s) -0.56 1.07 -0.67; Ti(s) 1.91 0.02 -0.57; Ti(s) -2.69 -0.17 0.03; Si(s) -0.23 -1.35 -0.04; Ti(s) 0.91 3.01 0.09"}, "doubts": ["Some of these results are doubtful; see the notes after them."], "notes_on_the_results": {"doubts": ["In DFT 1 of its 4 starts didn't stay whole, and the lowest of those became TiCpCl2* + Cl*, so this minimum may be a high and short-lived one, whose energy is no guide to how strongly the face binds it."]}, "run_times": ["a search for a fragment's poses with the learned potential PET-MAD (86 atoms): 1,494 s on 16 vCPUs (AMD EPYC).", "relaxations with a learned potential, and not DFT (86 atoms): 26 s on one shared H100.", "rev-vdW-DF2 relaxation of a slab, 5 runs (72 to 86 atoms): 31 to 1,264 s each on 16 vCPUs (AMD EPYC, Intel Xeon).", "rev-vdW-DF2 single point on a slab, with a search for lower electronic states, 3 runs (72 to 86 atoms): 14 to 568 s each on 16 vCPUs (AMD EPYC, Intel Xeon).", "r²SCAN+rVV10 single point on a slab, with a search for lower electronic states, 2 runs (72 to 86 atoms): 104 to 173 s each on 16 vCPUs (AMD EPYC).", "optB88-vdW single point on a slab, with a search for lower electronic states, 2 runs (72 to 86 atoms): 31 to 32 s each on 16 vCPUs (AMD EPYC).", "RPBE single point on a slab, with a search for lower electronic states, 2 runs (72 to 86 atoms): 40 to 46 s each on 16 vCPUs (Intel Xeon).", "rev-vdW-DF2 force constants of an adsorbate by finite differences in the DFT code, 3 runs (86 atoms): 254 to 469 s each on 16 vCPUs (AMD EPYC)."]}